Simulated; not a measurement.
{"title": "On bare wurtzite ZnO(10-10), GeCl₄ converts the oxide: one Zn atom leaves with Cl ligands, and the rest of the reagent stays", "sort": "conversion", "process": "A model of a step in thermal atomic layer etching. Materials and reagents are varied systematically, so this pair needn't be a known or workable etch.", "surface": "bare wurtzite ZnO(10-10). The reacting atom is one of the top Zn atoms, chosen for its low coordination. It starts with 3 O as neighbours.", "notation": "Each energy is that of its equation's right side less the left, so it's negative where energy is released. What isn't in square brackets is a gas.", "series": [{"series": "On oxides, GeCl₄ converts the oxide: a metal atom leaves with Cl ligands, and the rest of the reagent stays", "what_changes": "the surface", "here": "bare wurtzite ZnO(10-10)"}, {"series": "On bare wurtzite ZnO(10-10), a reagent converts the oxide: one Zn atom leaves with Cl ligands, and the rest of the reagent stays", "what_changes": "the reagent", "here": "GeCl₄"}, {"series": "On bare wurtzite ZnO(10-10), MCl₄ converts the oxide: one Zn atom leaves with Cl ligands, and the rest of the reagent stays", "what_changes": "the central atom M", "here": "Ge"}], "method": {"slab": "The slab was cut from the bulk crystal, with 4 bilayers, of which the lowest 2 are held. Its back is bare and relaxed. For this record DFT relaxed all but the 64 held atoms of the slab's 128 (Zn₆₄O₆₄), in a periodic cell of 12.23 by 12.23 Å at 116° (1.34 nm²) that is 30 Å high.", "dft": "Plane-wave PAW DFT in our DFT code, with a cutoff of 570 eV (around which the plane waves fade out), the Γ point alone, Gaussian smearing of 0.02 eV and a dipole correction. Each gas is one molecule in a box, at the same cutoff. Structures were converged on r²SCAN+rVV10's own forces, to 0.03 eV/Å unless a doubt says otherwise, by our optimiser, in which a learned potential only chooses the next point. Each energy is then a single point with a search for lower electronic states, magnetic ones included. The values in HSE06-D3(BJ), rev-vdW-DF2, RPBE and ωB97M-V are such single points on r²SCAN+rVV10's structures, and not those methods' own minima or saddles. RPBE has no dispersion term, so can put a state that dispersion binds, as it does a large adsorbed molecule, far too high.", "search": "Each changed surface was searched with the potential PET-MAD-S 1.6, learned from r²SCAN without spin, with D3(BJ) added, in 432 relaxations from random starts, short hot dynamics, ligands placed anew and hops of anions. Only forms in which every ligand is whole and bonded to some metal atom or the new centre, and no other metal atom has moved by over 1.6 Å, were counted. Those counts include a deeper search, from new starts and with more moves of anions, for the surface with 1 Ge in place of its Zn atom, and 2 Cl adsorbed. Molecules' shapes and spins were searched with the learned potential OrbMol-v2. DFT relaxed the lowest one or few of each, and its own lowest is given. A lower form may exist."}, "known_errors": ["This sort of step hasn't been checked against measurements on surfaces.", "A search with twice the effort and another seed led DFT to a form of one of the changed surfaces over 0.1 eV lower in 11 of 46 repeated cases (by up to 1.33 eV). Those repeats were made without any deeper search. On halides, slabs with 1.5 to 2.1 times the atoms changed 12 cases' energies by 0.076 eV on average (2.1% of their mean size), and by at most 0.22. VASP, on the same structures and where it found the same total moments, changed 26 cases' energies by 0.035 eV on average (1.3% of their mean size), and by at most 0.18. A finer k-mesh changed 24 cases' energies by 0.007 eV on average (0.2% of their mean size), and by at most 0.08.", "With two or more ligands on the atom, one search alone can miss a far lower form. ", "Molecules and crystals passed our check of the changes between like cases, against measured or tabulated enthalpies, which include the vibrations that these energies lack. r²SCAN+rVV10's mean errors, with their shares of the enthalpies' mean size, were 0.17 eV (5%) for 19 sublimations of halides, 0.10 eV (9%) for 13 gaseous dimers and adducts, 0.31 eV (33%) for 9 gas reactions that each exchange two to four F for Cl (half of it from InF₃ alone) and 0.33 eV (35%) for 4 reactions that form gaseous acetylacetonates. In the first two groups its values mostly lie above the enthalpies. On r²SCAN+rVV10's structures the four shares were 4, 8, 50 and 52% in HSE06-D3(BJ); 11, 10, 39 and 46% in rev-vdW-DF2; 43, 42, 41 and 53% in RPBE; 4, 5, 35 and 24% in ωB97M-V.", "Energies are electronic ones, extrapolated to no smearing, with no zero-point, thermal or entropy terms and no spin–orbit coupling. They hold for this slab and coverage, and the slab's size wasn't varied for this case.", "These are differences between minima. No barrier was calculated, nor any decomposition of the ligands, and each gas is the one written molecule, though some would condense or form larger ones.", "A conversion counts from the free reagent and the bare surface, so it includes the binding of all that stays. The merely adsorbed reagent may lie far lower, so a negative value doesn't show that the oxide is etched."], "values": [{"quantity": "energy of the conversion", "definition": "[the starting surface] + GeCl₄ → [the surface with 1 Ge in place of its Zn atom, and 2 Cl adsorbed] + ZnCl₂", "eV": {"r²SCAN+rVV10": -1.72, "HSE06-D3(BJ)": -1.88, "rev-vdW-DF2": -1.62, "RPBE": -1.44, "ωB97M-V": -1.96}, "agreement": "The 4 methods with dispersion agree on the sign, and span 0.34 eV, or 20% of r²SCAN+rVV10's value. RPBE, without dispersion, has the same sign as r²SCAN+rVV10."}], "states": {"about": "All of these are r²SCAN+rVV10's, unless a key names another method. An atom's number is its place in the cell, and a bonded neighbour is any atom within about 1.3 times the sum of the covalent radii. A slab's gap and edges are those of the whole thin slab at its k-points, surface states and underside included, so they aren't the material's own. Where a molecule has no bound empty level, its LUMO is a state of its box. The dipole is the whole cell's, and is positive where its positive end is on top. Numbers differ from state to state. Positions are those of the reacting atom, its ligands and their bonded neighbours, or of the atoms around a vacancy, with the vacuum along +z.", "each": [{"state": "the starting surface", "formula": "Zn₆₄O₆₄", "bonded_neighbours_Å": {"Zn115": "O123 1.84, O107 1.91, O110 1.91"}, "bonds_that_tie_it_to_the_surface_Å": {"Zn115": [1.84, 1.91, 1.91]}, "bader_charges_e": {"Zn115": 1.25}, "gap_eV": {"r²SCAN+rVV10": 1.26, "HSE06-D3(BJ)": 2.55}, "band_edges_from_the_vacuum_eV": {"r²SCAN+rVV10": {"highest_filled": -5.91, "lowest_empty": -4.65}, "HSE06-D3(BJ)": {"highest_filled": -6.72, "lowest_empty": -4.17}}, "dipole_e_Å": -0.02, "positions_Å": "O107 -3.77 9.94 14.35; O110 -5.47 7.20 14.35; Zn115 -3.92 8.13 14.97; O123 -2.39 7.18 15.32"}, {"state": "GeCl₄", "formula": "GeCl₄", "bonded_neighbours_Å": {"Ge1": "Cl5 2.11, Cl3 2.11, Cl4 2.11, Cl2 2.11"}, "bader_charges_e": {"Ge1": 1.98, "Cl5": -0.49}}, {"state": "the surface with 1 Ge in place of its Zn atom, and 2 Cl adsorbed", "formula": "Zn₆₃GeO₆₄Cl₂", "other_starts_relaxed_by_dft_lie_higher_by_eV": [0.0, 0.09, 0.27], "bonded_neighbours_Å": {"Ge128": "O122 1.73, O107 1.78, O110 1.81, Cl130 2.12"}, "bonds_that_tie_it_to_the_surface_Å": {"Ge128": [1.73, 1.78, 1.81]}, "ligands'_bonds_to_metal_atoms_Å": ["Cl: Cl129–Zn115 2.32, Cl129–Zn116 2.38", "Cl: Cl130–Ge128 2.12"], "bader_charges_e": {"Ge128": 2.32, "Cl129": -0.61, "Cl130": -0.52, "sum over the ligands": -1.13}, "gap_eV": {"r²SCAN+rVV10": 1.3, "HSE06-D3(BJ)": 2.59}, "band_edges_from_the_vacuum_eV": {"r²SCAN+rVV10": {"highest_filled": -6.34, "lowest_empty": -5.04}, "HSE06-D3(BJ)": {"highest_filled": -7.21, "lowest_empty": -4.62}}, "dipole_e_Å": -0.32, "positions_Å": "O107 -3.79 9.81 14.49; O110 -5.36 7.31 14.43; Zn115 -2.21 11.11 15.45; Zn116 -0.72 13.58 15.35; O122 -2.58 7.30 15.09; Ge128 -4.04 8.22 15.26; Cl129 -1.94 12.65 17.17; Cl130 -4.58 8.48 17.29"}, {"state": "ZnCl₂", "formula": "ZnCl₂", "bonded_neighbours_Å": {"Zn1": "Cl3 2.05, Cl2 2.05"}, "bader_charges_e": {"Zn1": 1.09, "Cl2": -0.55, "Cl3": -0.55}, "homo_lumo_gap_eV": {"r²SCAN+rVV10": 5.9, "HSE06-D3(BJ)": 6.79}, "positions_Å": "Zn1 8.00 8.00 8.00; Cl2 9.57 6.68 8.10; Cl3 6.44 9.32 7.91"}]}, "run_times": ["r²SCAN+rVV10 relaxation in our DFT code, with the learned potential PET-MAD choosing the steps, 5 runs (128 to 130 atoms): 30 to 111 s each on 16 vCPUs (AMD EPYC, Intel Xeon).", "r²SCAN+rVV10 single point in our DFT code, with a search for lower electronic states, 5 runs (128 to 130 atoms): 71 to 162 s each on 16 vCPUs (AMD EPYC, Intel Xeon).", "search for low forms with the learned potential PET-MAD and D3(BJ), 3 runs (129 to 130 atoms): 1,742 to 2,986 s each on 16 vCPUs (AMD EPYC).", "search for low forms with the learned potential PET-MAD and D3(BJ), 2 runs (128 to 129 atoms): 1,570 to 2,413 s each on 32 vCPUs (AMD EPYC).", "rev-vdW-DF2 single point in our DFT code, with a search for lower electronic states, 2 runs (128 to 130 atoms): 40 to 64 s each on 16 vCPUs (AMD EPYC).", "RPBE single point in our DFT code, with a search for lower electronic states, 2 runs (128 to 130 atoms): 31 to 55 s each on 16 vCPUs (AMD EPYC, Intel Xeon).", "HSE06-D3(BJ) single point in our DFT code, with a search for lower electronic states (128 atoms): 13 s on one H200.", "ωB97M-V single point in our DFT code, with a search for lower electronic states (128 atoms): 30 s on one H100.", "search for a molecule's low forms with the learned potential OrbMol-v2, 2 runs (3 to 5 atoms): 9 to 17 s each on 8 vCPUs (AMD EPYC).", "r²SCAN+rVV10 relaxation of a molecule in our DFT code, with the learned potential OrbMol-v2 choosing the steps, 2 runs (3 to 5 atoms): 15 to 16 s each on 16 vCPUs (AMD EPYC).", "r²SCAN+rVV10 single point of a molecule in our DFT code, with a search for lower electronic states, 2 runs (3 to 5 atoms): 31 to 41 s each on 8 vCPUs (AMD EPYC).", "rev-vdW-DF2 single point of a molecule in our DFT code, with a search for lower electronic states, 2 runs (3 to 5 atoms): 21 to 23 s each on 8 vCPUs (AMD EPYC).", "RPBE single point of a molecule in our DFT code, with a search for lower electronic states, 2 runs (3 to 5 atoms): 10 to 11 s each on 8 vCPUs (AMD EPYC).", "HSE06-D3(BJ) single point of a molecule in our DFT code, with a search for lower electronic states (5 atoms): 8 s on one H200.", "ωB97M-V single point of a molecule in our DFT code, with a search for lower electronic states (5 atoms): 21 s on one H200.", "HSE06-D3(BJ) single point in our DFT code, with a search for lower electronic states (130 atoms): 868 s on 16 vCPUs (Intel Xeon).", "ωB97M-V single point in our DFT code, with a search for lower electronic states (130 atoms): 1,098 s on 16 vCPUs (AMD EPYC).", "HSE06-D3(BJ) single point of a molecule in our DFT code, with a search for lower electronic states (3 atoms): 24 s on 8 vCPUs (AMD EPYC).", "ωB97M-V single point of a molecule in our DFT code, with a search for lower electronic states (3 atoms): 72 s on 8 vCPUs (AMD EPYC)."]}